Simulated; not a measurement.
{"formula": "FeCu5", "space_group": "C2/m", "property": "magnetic ground state among collinear orders", "method": {"name": "r²SCAN", "program": "dft", "known_error": "On metals of V to Ni other than oxides and halides in our tests, it told rightly whether a magnet has a net moment or is an antiferromagnet in 82 of 96, made strong magnets' net moments 14% too large on average, and gave moments to 13 of 22 that have no magnetic order. Its competing phases and elements may have used any of our builds. Put on one zero, their energies agreed within 0.13 meV per atom in nine of ten, but about one magnetic run in fifty ended in another state."}, "notes": ["The moments are spins alone, and a site's is that within a sphere whose radius is about 0.4 of its atom's shortest bond.", "A label such as Cu3 counts that element's sites, in the structure's order.", "r²SCAN puts the magnetic metals Cr, Fe and Co too low in energy beside many of their compounds, so one that has been made can seem unstable, most of all where that element is among its competing phases.", "Plain r²SCAN's moments in the antiferromagnetic metals that we tested were about right where the measured ones are large, but 1 to 2 μB too high where those are about 2 μB or less. Plain r²SCAN also gives moments, small or large, to many metals that have no magnetic order."], "caution": "Some of these results are doubtful; see the notes after them.", "structure": {"cell": {"a": 11.142, "b": 2.511, "c": 5.109, "beta": 103.18}, "sites": [["Fe", "2a", 0, 0, 0], ["Cu", "2c", 0, 0, 0.5], ["Cu", "4i", 0.3321, 0, 0.1673], ["Cu", "4i", 0.3336, 0, 0.6644]], "relaxed_in": "r²SCAN", "starting_structure": "a calculated one from the Alexandria database"}, "values": {"magnetic_order": "antiferromagnetic", "kind_of_order_is_decided_in_this_method": true, "net_moment_μB_per_formula_unit": 0.0, "site_moments_μB": {"Fe": [2.97, -2.97], "Cu3": [0.03, -0.03]}, "list_of_orders": [{"order": "the ground state's order (spins opposed in none of the Fe–Fe pairs at 2.52 Å, all at 5.12 Å and half at 5.70 Å)", "energy_meV_per_magnetic_atom": -19.9}, {"order": "spins opposed in none of the Fe–Fe pairs at 2.52 Å, all at 5.12 Å and 3/4 at 5.70 Å", "energy_meV_per_magnetic_atom": -19.5}, {"order": "spins opposed in none of the Fe–Fe pairs at 2.52 Å, half at 5.12 Å and 1/4 at 5.70 Å", "energy_meV_per_magnetic_atom": -14.7}, {"order": "spins opposed in none of the Fe–Fe pairs at 2.52 Å, all at 5.12 Å and all at 5.70 Å", "energy_meV_per_magnetic_atom": -8.0}, {"order": "parallel spins", "energy_meV_per_magnetic_atom": 0}, {"order": "spins opposed in all of the Fe–Fe pairs at 2.52 Å, all at 5.12 Å and 1/4 at 5.70 Å", "energy_meV_per_magnetic_atom": 170}]}, "ground_state": {"method": "r²SCAN", "program": "dft", "energy_above_hull_meV_per_atom": 85}, "notes_on_the_results": {"notes": ["By their coarse meshes of k-points, the list's energies can be several meV off.", "Spins are parallel out to 5.02 Å, and opposed in all of the Fe–Fe pairs at 5.11 Å and in all at 5.69 Å. The spins form alternating (001) layers, 5.0 Å apart.", "This is the lowest state found from ten collinear starts. The list's distances and energies, per Fe, are from rougher runs with fewer k-points, on the structure relaxed from parallel spins. With the two compared states relaxed and with the full k-points, this state lies 27 meV per Fe below parallel spins. The list leaves out further states, from +1.9 up."]}}